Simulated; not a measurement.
{"series": "dissociative adsorption, as the reaction changes (crystal: Si; face: (001)-2×1; cover of the other sites: none; at the two atoms of one dimer (bare Si and bare C))", "what_changes": "the reaction", "about": "These values are gathered from the members' own records, and the series may have further members that aren't given here. A pair of members is compared in the methods that have both. The methods disagree on it if two put it in opposite orders, each by more than any stated margin, and it's otherwise too close to tell if one is within that margin. Signs are counted likewise. A percentage is null where the mean size is within the margin. Agreement between methods doesn't show that they're right.", "quantities": [{"quantity": "the barrier from the lowest earlier minimum on the surface to the saddle, in eV", "methods_and_checks": ["Plane-wave PAW DFT on slabs in the DFT code, with no zero-point terms. A learned potential proposed the structures, r²SCAN+rVV10 converged them, and any other method is a single point on those. This sort of step missed our check against measurements. Against 3 measured activation energies of hydrides' and HCl's sticking on Si(001) and Ge(001), with zero-point terms added and the lowest of our mechanisms for each, r²SCAN+rVV10 was off by 0.33 eV on average (98% of their mean size), and too low in each. On the same structures the error was 0.26 eV (77%) in HSE06-D3(BJ), 0.21 eV (62%) in rev-vdW-DF2, 0.19 eV (57%) in RPBE. An apparent activation energy of sticking is only a rough measure of the saddle's energy from the gas. RPBE has no dispersion term, so can put a state that dispersion binds, as it does a large adsorbed molecule, far too high. The methods' agreement is therefore also counted without it."], "members": [{"member": "AsH₃(g) → AsH₂* + H*", "note": "Its own record lists a doubt.", "r²SCAN+rVV10": 0.62, "HSE06-D3(BJ)": 0.65, "rev-vdW-DF2": 0.55, "RPBE": 0.6}, {"member": "BH₃(g) → BH₂* + H*", "note": "A path with no barrier was found."}, {"member": "GeH₄(g) → GeH₃* + H*", "note": "Its own record lists a doubt. Its reaction energy is for the product in which GeH₃ goes to the Si atom and H to the C atom, and its other values are for a path on which GeH₃ goes to the C atom and H to the Si atom.", "r²SCAN+rVV10": 0.32, "HSE06-D3(BJ)": 0.26, "rev-vdW-DF2": 0.36, "RPBE": 0.35}, {"member": "PH₃(g) → PH₂* + H*", "note": "Its own record lists a doubt.", "r²SCAN+rVV10": 1.01, "HSE06-D3(BJ)": 1.02, "rev-vdW-DF2": 0.96, "RPBE": 0.96}, {"member": "SiH₂Cl₂(g) → SiHCl₂* + H*", "note": "Its own record lists a doubt.", "r²SCAN+rVV10": 0.23, "HSE06-D3(BJ)": 0.2, "rev-vdW-DF2": 0.3, "RPBE": 0.06}, {"member": "SiH₃CH₃(g) → SiH₂CH₃* + H*", "note": "Its own record lists a doubt.", "r²SCAN+rVV10": 0.1, "HSE06-D3(BJ)": 0.05, "rev-vdW-DF2": 0.12, "RPBE": 0.19}, {"member": "SiH₄(g) → SiH₃* + H*", "note": "Its own record lists a doubt. Its reaction energy is for the product in which SiH₃ goes to the Si atom and H to the C atom, and its other values are for a path on which SiH₃ goes to the C atom and H to the Si atom.", "r²SCAN+rVV10": 0.08, "HSE06-D3(BJ)": 0.04, "rev-vdW-DF2": 0.11, "RPBE": 0.16}, {"member": "Si₂H₆(g) → Si₂H₅* + H*", "note": "Its own record lists a doubt. Its reaction energy is for the product in which Si₂H₅ goes to the Si atom and H to the C atom, and its other values are for a path on which Si₂H₅ goes to the C atom and H to the Si atom.", "r²SCAN+rVV10": 0.09, "HSE06-D3(BJ)": 0.05, "rev-vdW-DF2": 0.1, "RPBE": 0.16}], "agreement": {"margin": 0.03, "all methods but RPBE": {"on_each_member's_sign": {"agree": 7, "disagree": 0}, "on_each_pair's_order": {"agree": 18, "disagree": 0, "too_close_to_tell": 3}}, "all methods": {"on_each_member's_sign": {"agree": 7, "disagree": 0}, "on_each_pair's_order": {"agree": 15, "disagree": 3, "too_close_to_tell": 3}}, "HSE06-D3(BJ) against r²SCAN+rVV10": {"on_each_member's_sign": {"agree": 7, "disagree": 0}, "on_each_pair's_order": {"agree": 18, "disagree": 0, "too_close_to_tell": 3}, "mean_difference": -0.0257, "mean_absolute_difference_as_percent_of_the_mean_size": 10.6, "mean_absolute_difference_in_changes_between_members_as_percent_of_their_mean_size": 9.8}, "rev-vdW-DF2 against r²SCAN+rVV10": {"on_each_member's_sign": {"agree": 7, "disagree": 0}, "on_each_pair's_order": {"agree": 18, "disagree": 0, "too_close_to_tell": 3}, "mean_difference": 0.00714, "mean_absolute_difference_as_percent_of_the_mean_size": 11.8, "mean_absolute_difference_in_changes_between_members_as_percent_of_their_mean_size": 15.2}, "RPBE against r²SCAN+rVV10": {"on_each_member's_sign": {"agree": 7, "disagree": 0}, "on_each_pair's_order": {"agree": 15, "disagree": 3, "too_close_to_tell": 3}, "mean_difference": 0.00429, "mean_absolute_difference_as_percent_of_the_mean_size": 20.8, "mean_absolute_difference_in_changes_between_members_as_percent_of_their_mean_size": 27.8}}}, {"quantity": "the largest rise on the whole way from the reactants to the products, any desorption included, in eV", "methods_and_checks": ["Plane-wave PAW DFT on slabs in the DFT code, with no zero-point terms. A learned potential proposed the structures, r²SCAN+rVV10 converged them, and any other method is a single point on those. This sort of step missed our check against measurements. Against 3 measured activation energies of hydrides' and HCl's sticking on Si(001) and Ge(001), with zero-point terms added and the lowest of our mechanisms for each, r²SCAN+rVV10 was off by 0.33 eV on average (98% of their mean size), and too low in each. On the same structures the error was 0.26 eV (77%) in HSE06-D3(BJ), 0.21 eV (62%) in rev-vdW-DF2, 0.19 eV (57%) in RPBE. An apparent activation energy of sticking is only a rough measure of the saddle's energy from the gas. RPBE has no dispersion term, so can put a state that dispersion binds, as it does a large adsorbed molecule, far too high. The methods' agreement is therefore also counted without it."], "members": [{"member": "AsH₃(g) → AsH₂* + H*", "note": "Its own record lists a doubt.", "r²SCAN+rVV10": 0.62, "HSE06-D3(BJ)": 0.65, "rev-vdW-DF2": 0.55, "RPBE": 0.6}, {"member": "BH₃(g) → BH₂* + H*", "note": "No saddle was found. Its own record lists a doubt. In its lowest product a fragment is also bonded to a further atom of the surface, and other members may have missed such a form. Its reaction energy is for the product in which BH₂ goes to the Si atom and H to the C atom, and its other values are for a path on which BH₂ goes to the C atom and H to the Si atom.", "r²SCAN+rVV10": 0.0}, {"member": "GeH₄(g) → GeH₃* + H*", "note": "Its own record lists a doubt. Its reaction energy is for the product in which GeH₃ goes to the Si atom and H to the C atom, and its other values are for a path on which GeH₃ goes to the C atom and H to the Si atom.", "r²SCAN+rVV10": 0.32, "HSE06-D3(BJ)": 0.26, "rev-vdW-DF2": 0.36, "RPBE": 0.4}, {"member": "PH₃(g) → PH₂* + H*", "note": "Its own record lists a doubt.", "r²SCAN+rVV10": 1.01, "HSE06-D3(BJ)": 1.02, "rev-vdW-DF2": 0.96, "RPBE": 0.96}, {"member": "SiH₂Cl₂(g) → SiHCl₂* + H*", "note": "Its own record lists a doubt.", "r²SCAN+rVV10": 0.23, "HSE06-D3(BJ)": 0.2, "rev-vdW-DF2": 0.3, "RPBE": 0.37}, {"member": "SiH₃CH₃(g) → SiH₂CH₃* + H*", "note": "Its own record lists a doubt.", "r²SCAN+rVV10": 0.1, "HSE06-D3(BJ)": 0.05, "rev-vdW-DF2": 0.12, "RPBE": 0.24}, {"member": "SiH₄(g) → SiH₃* + H*", "note": "Its own record lists a doubt. Its reaction energy is for the product in which SiH₃ goes to the Si atom and H to the C atom, and its other values are for a path on which SiH₃ goes to the C atom and H to the Si atom.", "r²SCAN+rVV10": 0.08, "HSE06-D3(BJ)": 0.04, "rev-vdW-DF2": 0.11, "RPBE": 0.29}, {"member": "Si₂H₆(g) → Si₂H₅* + H*", "note": "Its own record lists a doubt. Its reaction energy is for the product in which Si₂H₅ goes to the Si atom and H to the C atom, and its other values are for a path on which Si₂H₅ goes to the C atom and H to the Si atom.", "r²SCAN+rVV10": 0.09, "HSE06-D3(BJ)": 0.05, "rev-vdW-DF2": 0.1, "RPBE": 0.38}], "agreement": {"margin": 0.03, "all methods but RPBE": {"on_each_member's_sign": {"agree": 7, "disagree": 0}, "on_each_pair's_order": {"agree": 18, "disagree": 0, "too_close_to_tell": 3}}, "all methods": {"on_each_member's_sign": {"agree": 7, "disagree": 0}, "on_each_pair's_order": {"agree": 15, "disagree": 0, "too_close_to_tell": 6}}, "HSE06-D3(BJ) against r²SCAN+rVV10": {"on_each_member's_sign": {"agree": 7, "disagree": 0}, "on_each_pair's_order": {"agree": 18, "disagree": 0, "too_close_to_tell": 3}, "mean_difference": -0.0257, "mean_absolute_difference_as_percent_of_the_mean_size": 10.6, "mean_absolute_difference_in_changes_between_members_as_percent_of_their_mean_size": 9.8}, "rev-vdW-DF2 against r²SCAN+rVV10": {"on_each_member's_sign": {"agree": 7, "disagree": 0}, "on_each_pair's_order": {"agree": 18, "disagree": 0, "too_close_to_tell": 3}, "mean_difference": 0.00714, "mean_absolute_difference_as_percent_of_the_mean_size": 11.8, "mean_absolute_difference_in_changes_between_members_as_percent_of_their_mean_size": 15.2}, "RPBE against r²SCAN+rVV10": {"on_each_member's_sign": {"agree": 7, "disagree": 0}, "on_each_pair's_order": {"agree": 15, "disagree": 0, "too_close_to_tell": 6}, "mean_difference": 0.113, "mean_absolute_difference_as_percent_of_the_mean_size": 38.0, "mean_absolute_difference_in_changes_between_members_as_percent_of_their_mean_size": 37.8}}}, {"quantity": "the saddle's energy from the gas, in eV", "methods_and_checks": ["Plane-wave PAW DFT on slabs in the DFT code, with no zero-point terms. A learned potential proposed the structures, r²SCAN+rVV10 converged them, and any other method is a single point on those. This sort of step missed our check against measurements. Against 3 measured activation energies of hydrides' and HCl's sticking on Si(001) and Ge(001), with zero-point terms added and the lowest of our mechanisms for each, r²SCAN+rVV10 was off by 0.33 eV on average (98% of their mean size), and too low in each. On the same structures the error was 0.26 eV (77%) in HSE06-D3(BJ), 0.21 eV (62%) in rev-vdW-DF2, 0.19 eV (57%) in RPBE. An apparent activation energy of sticking is only a rough measure of the saddle's energy from the gas. RPBE has no dispersion term, so can put a state that dispersion binds, as it does a large adsorbed molecule, far too high. The methods' agreement is therefore also counted without it."], "members": [{"member": "AsH₃(g) → AsH₂* + H*", "note": "Its own record lists a doubt.", "r²SCAN+rVV10": -0.11, "HSE06-D3(BJ)": -0.27, "rev-vdW-DF2": -0.01, "RPBE": 0.41}, {"member": "BH₃(g) → BH₂* + H*", "note": "A path with no barrier was found."}, {"member": "GeH₄(g) → GeH₃* + H*", "note": "Its own record lists a doubt. Its reaction energy is for the product in which GeH₃ goes to the Si atom and H to the C atom, and its other values are for a path on which GeH₃ goes to the C atom and H to the Si atom.", "r²SCAN+rVV10": -0.12, "HSE06-D3(BJ)": -0.28, "rev-vdW-DF2": -0.04, "RPBE": 0.4}, {"member": "PH₃(g) → PH₂* + H*", "note": "Its own record lists a doubt.", "r²SCAN+rVV10": -0.28, "HSE06-D3(BJ)": -0.4, "rev-vdW-DF2": -0.17, "RPBE": 0.25}, {"member": "SiH₂Cl₂(g) → SiHCl₂* + H*", "note": "Its own record lists a doubt.", "r²SCAN+rVV10": -0.28, "HSE06-D3(BJ)": -0.5, "rev-vdW-DF2": -0.22, "RPBE": 0.37}, {"member": "SiH₃CH₃(g) → SiH₂CH₃* + H*", "note": "Its own record lists a doubt.", "r²SCAN+rVV10": -0.34, "HSE06-D3(BJ)": -0.51, "rev-vdW-DF2": -0.24, "RPBE": 0.24}, {"member": "SiH₄(g) → SiH₃* + H*", "note": "Its own record lists a doubt. Its reaction energy is for the product in which SiH₃ goes to the Si atom and H to the C atom, and its other values are for a path on which SiH₃ goes to the C atom and H to the Si atom.", "r²SCAN+rVV10": -0.23, "HSE06-D3(BJ)": -0.4, "rev-vdW-DF2": -0.14, "RPBE": 0.29}, {"member": "Si₂H₆(g) → Si₂H₅* + H*", "note": "Its own record lists a doubt. Its reaction energy is for the product in which Si₂H₅ goes to the Si atom and H to the C atom, and its other values are for a path on which Si₂H₅ goes to the C atom and H to the Si atom.", "r²SCAN+rVV10": -0.37, "HSE06-D3(BJ)": -0.64, "rev-vdW-DF2": -0.31, "RPBE": 0.38}], "agreement": {"margin": 0.03, "all methods but RPBE": {"on_each_member's_sign": {"agree": 6, "disagree": 0, "too_close_to_tell": 1}, "on_each_pair's_order": {"agree": 16, "disagree": 0, "too_close_to_tell": 5}}, "all methods": {"on_each_member's_sign": {"agree": 0, "disagree": 7}, "on_each_pair's_order": {"agree": 8, "disagree": 5, "too_close_to_tell": 8}}, "HSE06-D3(BJ) against r²SCAN+rVV10": {"on_each_member's_sign": {"agree": 7, "disagree": 0}, "on_each_pair's_order": {"agree": 16, "disagree": 0, "too_close_to_tell": 5}, "mean_difference": -0.181, "mean_absolute_difference_as_percent_of_the_mean_size": 73.4, "mean_absolute_difference_in_changes_between_members_as_percent_of_their_mean_size": 45.7}, "rev-vdW-DF2 against r²SCAN+rVV10": {"on_each_member's_sign": {"agree": 6, "disagree": 0, "too_close_to_tell": 1}, "on_each_pair's_order": {"agree": 16, "disagree": 0, "too_close_to_tell": 5}, "mean_difference": 0.0857, "mean_absolute_difference_as_percent_of_the_mean_size": 34.7, "mean_absolute_difference_in_changes_between_members_as_percent_of_their_mean_size": 19.7}, "RPBE against r²SCAN+rVV10": {"on_each_member's_sign": {"agree": 0, "disagree": 7}, "on_each_pair's_order": {"agree": 10, "disagree": 3, "too_close_to_tell": 8}, "mean_difference": 0.581, "mean_absolute_difference_as_percent_of_the_mean_size": 235.3, "mean_absolute_difference_in_changes_between_members_as_percent_of_their_mean_size": 79.5}}}, {"quantity": "the adsorption energy, in eV", "methods_and_checks": ["Plane-wave PAW DFT on slabs in the DFT code, with no zero-point terms. A learned potential proposed the structures, r²SCAN+rVV10 converged them, and any other method is a single point on those. This sort of step missed our check against measurements. Against 3 measured activation energies of hydrides' and HCl's sticking on Si(001) and Ge(001), with zero-point terms added and the lowest of our mechanisms for each, r²SCAN+rVV10 was off by 0.33 eV on average (98% of their mean size), and too low in each. On the same structures the error was 0.26 eV (77%) in HSE06-D3(BJ), 0.21 eV (62%) in rev-vdW-DF2, 0.19 eV (57%) in RPBE. An apparent activation energy of sticking is only a rough measure of the saddle's energy from the gas. RPBE has no dispersion term, so can put a state that dispersion binds, as it does a large adsorbed molecule, far too high. The methods' agreement is therefore also counted without it."], "members": [{"member": "AsH₃(g) → AsH₂* + H*", "note": "Its own record lists a doubt.", "r²SCAN+rVV10": -0.73, "HSE06-D3(BJ)": -0.93, "rev-vdW-DF2": -0.55, "RPBE": -0.19}, {"member": "GeH₄(g) → GeH₃* + H*", "note": "Its own record lists a doubt. Its reaction energy is for the product in which GeH₃ goes to the Si atom and H to the C atom, and its other values are for a path on which GeH₃ goes to the C atom and H to the Si atom.", "r²SCAN+rVV10": -0.44, "HSE06-D3(BJ)": -0.54, "rev-vdW-DF2": -0.41, "RPBE": 0.04}, {"member": "PH₃(g) → PH₂* + H*", "note": "Its own record lists a doubt.", "r²SCAN+rVV10": -1.29, "HSE06-D3(BJ)": -1.41, "rev-vdW-DF2": -1.13, "RPBE": -0.71}, {"member": "SiH₂Cl₂(g) → SiHCl₂* + H*", "note": "Its own record lists a doubt.", "r²SCAN+rVV10": -0.51, "HSE06-D3(BJ)": -0.7, "rev-vdW-DF2": -0.52, "RPBE": 0.31}, {"member": "SiH₃CH₃(g) → SiH₂CH₃* + H*", "note": "Its own record lists a doubt.", "r²SCAN+rVV10": -0.44, "HSE06-D3(BJ)": -0.56, "rev-vdW-DF2": -0.36, "RPBE": 0.05}, {"member": "SiH₄(g) → SiH₃* + H*", "note": "Its own record lists a doubt. Its reaction energy is for the product in which SiH₃ goes to the Si atom and H to the C atom, and its other values are for a path on which SiH₃ goes to the C atom and H to the Si atom.", "r²SCAN+rVV10": -0.31, "HSE06-D3(BJ)": -0.43, "rev-vdW-DF2": -0.25, "RPBE": 0.12}, {"member": "Si₂H₆(g) → Si₂H₅* + H*", "note": "Its own record lists a doubt. Its reaction energy is for the product in which Si₂H₅ goes to the Si atom and H to the C atom, and its other values are for a path on which Si₂H₅ goes to the C atom and H to the Si atom.", "r²SCAN+rVV10": -0.45, "HSE06-D3(BJ)": -0.68, "rev-vdW-DF2": -0.42, "RPBE": 0.21}], "agreement": {"margin": 0.03, "all methods but RPBE": {"on_each_member's_sign": {"agree": 7, "disagree": 0}, "on_each_pair's_order": {"agree": 16, "disagree": 0, "too_close_to_tell": 5}}, "all methods": {"on_each_member's_sign": {"agree": 2, "disagree": 5}, "on_each_pair's_order": {"agree": 12, "disagree": 7, "too_close_to_tell": 2}}, "HSE06-D3(BJ) against r²SCAN+rVV10": {"on_each_member's_sign": {"agree": 7, "disagree": 0}, "on_each_pair's_order": {"agree": 17, "disagree": 0, "too_close_to_tell": 4}, "mean_difference": -0.154, "mean_absolute_difference_as_percent_of_the_mean_size": 25.9, "mean_absolute_difference_in_changes_between_members_as_percent_of_their_mean_size": 17.3}, "rev-vdW-DF2 against r²SCAN+rVV10": {"on_each_member's_sign": {"agree": 7, "disagree": 0}, "on_each_pair's_order": {"agree": 17, "disagree": 0, "too_close_to_tell": 4}, "mean_difference": 0.0757, "mean_absolute_difference_as_percent_of_the_mean_size": 13.2, "mean_absolute_difference_in_changes_between_members_as_percent_of_their_mean_size": 24.5}, "RPBE against r²SCAN+rVV10": {"on_each_member's_sign": {"agree": 2, "disagree": 5}, "on_each_pair's_order": {"agree": 13, "disagree": 5, "too_close_to_tell": 3}, "mean_difference": 0.571, "mean_absolute_difference_as_percent_of_the_mean_size": 95.9, "mean_absolute_difference_in_changes_between_members_as_percent_of_their_mean_size": 45.1}}}, {"quantity": "the reaction energy, in eV", "methods_and_checks": ["Plane-wave PAW DFT on slabs in the DFT code, with no zero-point terms. A learned potential proposed the structures, r²SCAN+rVV10 converged them, and any other method is a single point on those. This sort of step missed our check against measurements. Against 3 measured activation energies of hydrides' and HCl's sticking on Si(001) and Ge(001), with zero-point terms added and the lowest of our mechanisms for each, r²SCAN+rVV10 was off by 0.33 eV on average (98% of their mean size), and too low in each. On the same structures the error was 0.26 eV (77%) in HSE06-D3(BJ), 0.21 eV (62%) in rev-vdW-DF2, 0.19 eV (57%) in RPBE. An apparent activation energy of sticking is only a rough measure of the saddle's energy from the gas. RPBE has no dispersion term, so can put a state that dispersion binds, as it does a large adsorbed molecule, far too high. The methods' agreement is therefore also counted without it."], "members": [{"member": "AsH₃(g) → AsH₂* + H*", "note": "Its own record lists a doubt.", "r²SCAN+rVV10": -2.65, "HSE06-D3(BJ)": -2.83, "rev-vdW-DF2": -2.43, "RPBE": -2.06}, {"member": "BH₃(g) → BH₂* + H*", "note": "Its own record lists a doubt. In its lowest product a fragment is also bonded to a further atom of the surface, and other members may have missed such a form. Its reaction energy is for the product in which BH₂ goes to the Si atom and H to the C atom, and its other values are for a path on which BH₂ goes to the C atom and H to the Si atom.", "r²SCAN+rVV10": -2.7, "HSE06-D3(BJ)": -2.72, "rev-vdW-DF2": -2.49, "RPBE": -2.13}, {"member": "GeH₄(g) → GeH₃* + H*", "note": "Its own record lists a doubt. Its reaction energy is for the product in which GeH₃ goes to the Si atom and H to the C atom, and its other values are for a path on which GeH₃ goes to the C atom and H to the Si atom.", "r²SCAN+rVV10": -2.51, "HSE06-D3(BJ)": -2.69, "rev-vdW-DF2": -2.32, "RPBE": -1.96}, {"member": "PH₃(g) → PH₂* + H*", "note": "Its own record lists a doubt.", "r²SCAN+rVV10": -2.53, "HSE06-D3(BJ)": -2.67, "rev-vdW-DF2": -2.31, "RPBE": -1.95}, {"member": "SiH₂Cl₂(g) → SiHCl₂* + H*", "note": "Its own record lists a doubt.", "r²SCAN+rVV10": -2.68, "HSE06-D3(BJ)": -2.94, "rev-vdW-DF2": -2.5, "RPBE": -1.6}, {"member": "SiH₃CH₃(g) → SiH₂CH₃* + H*", "note": "Its own record lists a doubt.", "r²SCAN+rVV10": -2.5, "HSE06-D3(BJ)": -2.72, "rev-vdW-DF2": -2.3, "RPBE": -1.51}, {"member": "SiH₄(g) → SiH₃* + H*", "note": "Its own record lists a doubt. Its reaction energy is for the product in which SiH₃ goes to the Si atom and H to the C atom, and its other values are for a path on which SiH₃ goes to the C atom and H to the Si atom.", "r²SCAN+rVV10": -2.38, "HSE06-D3(BJ)": -2.56, "rev-vdW-DF2": -2.18, "RPBE": -1.84}, {"member": "Si₂H₆(g) → Si₂H₅* + H*", "note": "Its own record lists a doubt. Its reaction energy is for the product in which Si₂H₅ goes to the Si atom and H to the C atom, and its other values are for a path on which Si₂H₅ goes to the C atom and H to the Si atom.", "r²SCAN+rVV10": -2.64, "HSE06-D3(BJ)": -2.9, "rev-vdW-DF2": -2.44, "RPBE": -1.76}], "agreement": {"margin": 0.03, "all methods but RPBE": {"on_each_member's_sign": {"agree": 8, "disagree": 0}, "on_each_pair's_order": {"agree": 18, "disagree": 2, "too_close_to_tell": 8}}, "all methods": {"on_each_member's_sign": {"agree": 8, "disagree": 0}, "on_each_pair's_order": {"agree": 10, "disagree": 14, "too_close_to_tell": 4}}, "HSE06-D3(BJ) against r²SCAN+rVV10": {"on_each_member's_sign": {"agree": 8, "disagree": 0}, "on_each_pair's_order": {"agree": 18, "disagree": 2, "too_close_to_tell": 8}, "mean_difference": -0.18, "mean_absolute_difference_as_percent_of_the_mean_size": 7.0, "mean_absolute_difference_in_changes_between_members_as_percent_of_their_mean_size": 65.4}, "rev-vdW-DF2 against r²SCAN+rVV10": {"on_each_member's_sign": {"agree": 8, "disagree": 0}, "on_each_pair's_order": {"agree": 22, "disagree": 0, "too_close_to_tell": 6}, "mean_difference": 0.202, "mean_absolute_difference_as_percent_of_the_mean_size": 7.9, "mean_absolute_difference_in_changes_between_members_as_percent_of_their_mean_size": 12.5}, "RPBE against r²SCAN+rVV10": {"on_each_member's_sign": {"agree": 8, "disagree": 0}, "on_each_pair's_order": {"agree": 14, "disagree": 8, "too_close_to_tell": 6}, "mean_difference": 0.722, "mean_absolute_difference_as_percent_of_the_mean_size": 28.1, "mean_absolute_difference_in_changes_between_members_as_percent_of_their_mean_size": 188.6}}}]}